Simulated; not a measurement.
{"formula": "Mn8Ge2B3", "space_group": "Pmmn", "property": "electric field gradients and quadrupole couplings", "method": {"name": "r²SCAN", "program": "dft", "known_error": "In our tests on 74 crystals, none a known magnet or with a U, 83 quadrupole couplings lay typically 10% from the measured ones, but small ones can be far off, and in four salts with nearly degenerate d orbitals Fe's Mössbauer splittings were mostly 1.6 to 3 times too large."}, "notes": ["The gradients are for atoms at rest. Vzz is the tensor's principal value of largest size. A coupling is the size of eQVzz/h, for the isotope's tabulated quadrupole moment Q (Stone, IAEA, INDC(NDS)-0833, 2021). A site's number counts its element's sites in the structure's order.", "The gradients are those of the magnetic state, whose order, uneven filling of the orbitals or slight distortion can give a site a gradient or an asymmetry that the structure's symmetry forbids. Where it makes a site's atoms differ, the largest is given. An NQR line leaves out the hyperfine field of that order, which would split it.", "The remaining notes are on the crystal's structure and ground state.", "A non-collinear magnetic order, of which none was calculated, may be lower.", "r²SCAN can give a metal moments that are too large, or that the real one lacks, and can choose the wrong order.", "r²SCAN's large moments on Mn made several metals' volumes over 5% too large in our tests."], "caution": "Some of these results are doubtful; see the notes after them.", "structure": {"origin_choice": 2, "cell": {"a": 3.013, "b": 15.412, "c": 6.463}, "sites": [["Mn", "2a", 0.25, 0.25, 0.0812], ["Mn", "2b", 0.25, 0.75, 0.2885], ["Mn", "4e", 0.25, 0.0319, 0.2099], ["Mn", "4e", 0.25, 0.1065, 0.6416], ["Mn", "4e", 0.25, 0.6647, 0.6536], ["Ge", "4e", 0.25, 0.622, 0.0398], ["B", "2a", 0.25, 0.25, 0.4761], ["B", "4e", 0.25, 0.5299, 0.5308]], "relaxed_in": "r²SCAN", "starting_structure": "a guess, made by putting other elements into another crystal's structure, and relaxing or resizing it with learned potentials"}, "values": {"sites": {"Mn1": {"Vzz_1e21_V_per_m2": 2.82, "asymmetry": 0.31, "isotope": "55Mn", "quadrupole_coupling_size_MHz": 22.5, "highest_NQR_line_MHz": 6.62}, "Mn2": {"Vzz_1e21_V_per_m2": -1.04, "asymmetry": 0.12, "isotope": "55Mn", "quadrupole_coupling_size_MHz": 8.34, "highest_NQR_line_MHz": 2.49}, "Mn3": {"Vzz_1e21_V_per_m2": -0.9, "asymmetry": 0.91, "isotope": "55Mn", "quadrupole_coupling_size_MHz": 7.17, "highest_NQR_line_MHz": 1.92}, "Mn4": {"Vzz_1e21_V_per_m2": 2.19, "asymmetry": 0.85, "isotope": "55Mn", "quadrupole_coupling_size_MHz": 17.5, "highest_NQR_line_MHz": 4.74}, "Mn5": {"Vzz_1e21_V_per_m2": -2.64, "asymmetry": 0.21, "isotope": "55Mn", "quadrupole_coupling_size_MHz": 21.0, "highest_NQR_line_MHz": 6.26}, "Ge": {"Vzz_1e21_V_per_m2": 10.6, "asymmetry": 0.26, "isotope": "73Ge", "quadrupole_coupling_size_MHz": 50.3, "highest_NQR_line_MHz": 8.34}, "B1": {"Vzz_1e21_V_per_m2": -0.56, "asymmetry": 0.36, "Vzz_axis": "along a", "isotope": "11B", "quadrupole_coupling_size_MHz": 0.547, "highest_NQR_line_MHz": 0.279}, "B2": {"Vzz_1e21_V_per_m2": 0.27, "asymmetry": 0.16, "Vzz_axis": "at 72° to its shortest bond (to B)", "isotope": "11B", "quadrupole_coupling_size_MHz": 0.265, "highest_NQR_line_MHz": 0.133}}}, "ground_state": {"method": "r²SCAN", "program": "dft", "energy_above_hull_meV_per_atom": 47, "magnetic_order": "antiferromagnetic"}, "notes_on_the_results": {"notes": ["By Löwdin's projections, B1's p orbital along the axis of Vzz holds 0.99 electrons, and the two across it 1.00 each on average; B2's p orbital along the axis of Vzz holds 0.99 electrons, and the two across it 0.95 each on average. These counts move charge from anions to cations, so they compare only between sites with like neighbours, and to about 0.03 electron. In our tests an imbalance of under 0.2 electron followed the gradient poorly.", "At Mn1, Mn2, Mn3, Mn4, Mn5 and Ge, a coarser mesh of k-points may change the gradient by up to a quarter, or by 0.04 × 10²¹ V/m² where it is small.", "Where the asymmetry is near 1, Vzz's sign and axis say little.", "The remaining notes are on the crystal's structure and ground state.", "Against the structure on which the magnetic orders were first compared, the lowest one's relaxation strains the crystal by up to 2.4% and shifts atoms by up to 0.11 Å."]}, "run_times": {"this_property": ["r²SCAN single point with electric field gradients, 2 runs (52 atoms, spin-polarised): 2.2 min (88 k-points) and 2.3 min (198 k-points) on 16 vCPUs (AMD EPYC).", "r²SCAN single point (52 atoms, 144 k-points, spin-polarised): 5.0 min on 16 vCPUs (AMD EPYC).", "Together these used 2.5 vCPU-hours."]}}